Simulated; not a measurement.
{"material": "amorphous Si₁₇Te₅₀S₃₃", "nominal_atomic_percent": {"S": 33.0, "Si": 17.0, "Te": 50.0}, "how_its_cells_were_made": "A learned potential (a NEP) cooled 6 melts of about 100 atoms (starting temperature 1200 K) at 0.7 K/ps, under 0.3 GPa, and another, PET-MAD, annealed them. VASP, in r²SCAN+rVV10 without spin, then relaxed each glass's atoms and volume at 0 K. The melts were cooled under a load, which was chosen to bring six trial glasses near their measured densities. So fast a quench leaves more disorder than a real glass has, and the composition may really crystallise or unmix.", "caution": "Some of these results are doubtful; see the notes after them.", "cell": "Number 6 of 6. One cell's values scatter about the glass's.", "atoms_in_the_cell": {"S": 33, "Si": 17, "Te": 50}, "structure": {"method": "A learned potential's quench, last relaxed in r²SCAN+rVV10 by our DFT code.", "cubic_cell_side_angstrom": 14.826, "positions_angstrom": {"S": [[6.9, 2.02, 13.64], [7.17, 1.47, 2.46], [6.37, 4.45, 4.53], [9.24, 0.04, 0.4], [8.26, 9.02, 8.39], [6.43, 11.61, 7.35], [3.32, 11.51, 6.54], [9.74, 6.96, 10.79], [11.07, 8.79, 2.02], [2.95, 4.64, 3.63], [2.62, 1.27, 2.34], [5.71, 10.92, 3.95], [9.17, 3.63, 11.57], [2.23, 8.65, 11.28], [9.17, 3.66, 0.43], [6.64, 7.83, 5.65], [5.42, 14.02, 4.82], [4.18, 11.43, 10.13], [8.94, 8.88, 13.75], [9.55, 6.34, 7.13], [10.05, 11.63, 0.22], [9.04, 6.37, 3.52], [4.94, 3.74, 1.23], [8.38, 12.95, 3.23], [7.9, 9.44, 2.17], [7.03, 5.72, 9.51], [5.39, 8.4, 11.83], [4.41, 8.71, 8.39], [3.39, 7.45, 14.54], [10.6, 11.22, 11.58], [5.64, 6.89, 2.5], [7.16, 5.66, 13.1], [9.75, 9.39, 5.21]], "Si": [[8.1, 3.77, 13.41], [8.09, 1.81, 0.55], [6.98, 6.43, 4.07], [2.96, 3.25, 1.96], [9.52, 9.68, 0.81], [8.66, 7.0, 8.97], [3.56, 7.41, 12.46], [4.07, 9.31, 10.43], [9.4, 8.46, 3.31], [9.24, 10.95, 13.15], [5.19, 12.07, 5.66], [8.22, 5.51, 11.26], [8.58, 8.14, 6.48], [6.22, 12.86, 3.19], [4.95, 4.92, 2.97], [8.8, 0.08, 2.49], [4.59, 10.82, 8.12]], "Te": [[12.82, 14.29, 13.44], [12.09, 0.89, 11.23], [2.48, 10.47, 1.48], [0.75, 12.29, 8.92], [14.65, 1.75, 5.2], [10.71, 1.22, 3.7], [11.47, 13.35, 5.52], [14.76, 11.45, 12.17], [13.17, 12.23, 2.18], [9.29, 0.37, 10.93], [2.15, 12.61, 3.24], [14.69, 11.63, 4.45], [14.52, 2.56, 9.19], [1.94, 14.77, 8.46], [1.27, 3.77, 0.15], [11.97, 11.12, 7.21], [12.71, 4.0, 13.1], [13.03, 0.52, 6.98], [0.91, 6.55, 14.78], [12.7, 1.3, 0.73], [8.77, 14.08, 6.88], [7.09, 12.03, 12.51], [2.21, 0.39, 5.75], [1.09, 0.66, 12.97], [13.25, 7.69, 5.3], [0.35, 8.16, 7.25], [6.16, 14.7, 10.2], [12.31, 5.0, 4.82], [5.42, 11.12, 14.52], [12.85, 12.69, 9.28], [13.6, 8.63, 9.44], [0.14, 7.35, 2.88], [1.95, 3.64, 7.82], [13.72, 4.1, 2.67], [13.99, 9.88, 14.42], [2.19, 5.92, 9.2], [12.43, 8.32, 12.81], [14.73, 14.53, 1.79], [9.56, 12.75, 9.73], [4.76, 2.21, 10.85], [13.73, 6.19, 11.17], [9.09, 1.82, 5.94], [12.75, 5.74, 0.39], [3.77, 1.33, 13.26], [3.09, 5.04, 11.72], [6.45, 0.92, 7.7], [5.05, 13.5, 1.06], [2.07, 12.88, 13.09], [12.74, 4.62, 9.03], [2.51, 8.55, 3.42]]}}, "density": {"method": "The volume that VASP's r²SCAN+rVV10 gave after the learned potential's quench.", "known_error": "It was about 4% under the measured density in 32 chalcogenide glasses and films.", "g_per_cm3": 4.03}, "thermal_conductivity": {"method": "Calculated by the harmonic theory of Allen and Feldman, in r²SCAN+rVV10 without spin, by our plane-wave PAW DFT code. That relaxed the cell's atoms again at its volume, to 0.003 eV/Å, and found its force constants by perturbation theory, at 300 eV and Γ. They were interpolated to 4×4×4 wavevectors. The long-ranged forces of the Born charges are left out in this cell, and the levels there are smeared by 0.05 eV. A mode's diffusivity sums its couplings to the others by the heat flux, and we gave that sum's delta function a Gaussian's standard deviation of 0.44 meV, which is four spacings of the lower half of the modes. The modes have Bose–Einstein statistics, and the structure is frozen at every temperature. Anharmonicity, the long free paths of sound waves, any electrons' heat and a film's interfaces are left out.", "known_error": "It usually reads low, and it failed its check on changes. For about 35 chalcogenide glasses and films at room temperature, it gave a median of about 0.75 of the measured value, and 0.6 to 1.15 for eight in ten. Most bulk selenides read about 0.7, as did Ge₂Sb₂Te₅, the best-measured film, while one laboratory's films and two Te-rich glasses mostly read high. It followed the changes among bulk Ge–Ga–Se glasses, but among like tellurides it did worse than assuming none. Other temperatures are unchecked, and many such glasses soften or crystallise below 600 K.", "cautions": ["Some of these results are doubtful; see the notes after them."], "at_300_k_w_per_m_k": 0.14, "along_x_y_and_z_at_300_k_w_per_m_k": [0.097, 0.13, 0.193], "by_temperature_w_per_m_k": {"100 K": 0.12, "150 K": 0.129, "200 K": 0.134, "250 K": 0.138, "300 K": 0.14, "400 K": 0.142, "500 K": 0.144, "600 K": 0.145}, "notes_on_the_results": {"cautions": ["In this cell, halving or doubling the Gaussian changes the value at 300 K by 12%.", "Its response to a field was very uneven, or off by over 10% by the program's estimate, so it was run again without the field."]}}, "notes_on_the_results": {"caution": ["Some or all of this glass's cells have partly unmixed, into domains about as wide as a cell. So the values can depend on the cell's size, and needn't be a uniform glass's. "]}, "run_times": ["r²SCAN+rVV10 relaxation, perturbation theory with a field and Allen–Feldman sums in our DFT code (100 atoms): 880 s on 16 vCPUs (AMD EPYC).", "r²SCAN+rVV10 relaxation, perturbation theory and Allen–Feldman sums in our DFT code (100 atoms): 722 s on 16 vCPUs (AMD EPYC)."]}